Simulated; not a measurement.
{"formula": "Ni2Cu", "space_group": "I4/mmm", "property": "magnetic moments under pressure", "method": {"name": "r²SCAN, from cells of slightly less and more volume with the shape and atoms relaxed, at 0 K", "program": "dft", "known_error": "In our tests of r²SCAN on three strongly magnetic metals, the net moment's fall with pressure was within 12% of the measured one in two of them, but three times too small in YFe₂, and in 29 crystals whose d ln m/d ln V was 1 or more, another meta-GGA found no magnetic order in half, and typically differed by a factor of two in the rest."}, "notes": ["The remaining notes are on the crystal's structure and ground state.", "r²SCAN can give a metal moments that are too large, or that the real one lacks, and can choose the wrong order."], "caution": "The crystal's structure or ground state is in some doubt; see the notes after the results.", "structure": {"cell": {"a": 2.479, "c": 10.564}, "sites": [["Ni", "4e", 0, 0, 0.3289], ["Cu", "2a", 0, 0, 0]], "relaxed_in": "r²SCAN", "starting_structure": "a calculated one from the Alexandria database"}, "values": {"log_moment_slope_with_log_volume": 1.07, "hydrostatic_bulk_modulus_GPa": 196}, "ground_state": {"method": "r²SCAN", "program": "dft", "energy_above_hull_meV_per_atom": 43, "magnetic_order": "antiferromagnetic"}, "notes_on_the_results": {"notes": ["With 2% less and more volume (steps of 0.02 in ln V), and the shape and atoms relaxed, in the same magnetic order, the pressure changes by +4.12 and −3.72 GPa, which is a bulk modulus of 196 GPa. Each 1% of volume changes a by 0.33% and c by 0.35%.", "The integral of the spin density's size, which is 0.54 μB per atom, changes by −2.16% when squeezed and by +2.14% when stretched, so d ln m/d ln V is 1.07.", "The remaining notes are on the crystal's structure and ground state.", "Another structure of this formula, one from Alexandria in space group P-3m1, lies 6 meV per atom below the crystal."]}, "run_times": {"this_property": ["r²SCAN relaxation in a fixed cell, 7 runs (6 atoms, 1,350 k-points, spin-polarised): from 13 s (1 step) to 29 s (3 steps) on 16 vCPUs (Intel Xeon), summing to 2.1 min."]}}